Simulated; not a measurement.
{"formula": "GaAl3N4", "space_group": "Pmn2_1", "property": "point defect", "of": {"defect": "Ga on Al's site", "site": ["Al", "4b", 0.2499, 0.3339, 0.4995]}, "method": {"name": "r²SCAN supercell at one k-point, searched from several starting structures in PBEsol, corrected for its size, and set against HSE06's band edges", "program": "VASP 6.6.1, with our DFT code for the band edges and the permittivity, and pydefect 0.10.1 for the correction", "known_error": "This sort of defect wasn't checked systematically, but donors' levels deeper than 0.1 eV were 0.4 eV from measured ones on average, and anion vacancies' 0.6 eV; formation energies were 0.5 eV off for Schottky and Frenkel pairs, nearly all in halides, and a like calculation of neutral oxygen vacancies was 0.8 eV off."}, "notes": ["N₂ is taken as no richer than at 1000 K and 1 bar, and all else is at 0 K.", "An electron that might trap itself beside it wasn't sought. Only the nearest neighbours are listed, so longer bonds may be left out. HSE06 often makes so wide a gap too narrow, by a few tenths of an eV or, in the widest, by over 2 eV, so levels may lie further from one edge or both than is given, and one just inside the true gap may be missed. The edges' error also passes into the formation energies of charged states, and of those with a shallow or localised carrier.", "The remaining notes are on the crystal's structure and ground state.", "The gap in r²SCAN is typically 20 to 30% too narrow, by our tests."], "caution": "Some of these results are doubtful; see the notes after them.", "structure": {"cell": {"a": 6.248, "b": 5.41, "c": 5.039}, "sites": [["Ga", "2a", 0, 0.1661, 0], ["Al", "2a", 0, 0.8314, 0.4996], ["Al", "4b", 0.2499, 0.3339, 0.4995], ["N", "2a", 0, 0.1651, 0.3899], ["N", "2a", 0, 0.8248, 0.876], ["N", "4b", 0.2444, 0.6631, 0.3758]], "relaxed_in": "r²SCAN", "starting_structure": "a calculated one from the Alexandria database"}, "values": {"host_band_gap_eV": 4.96, "stable_charges": [0], "transition_levels": [], "formation_energy_with_fermi_level_at_valence_band_top_eV": {"0": 0.1}, "formation_energy_with_fermi_level_in_mid_gap_eV": 0.1, "growth_for_these_energies": {"favours_the_defect": "most", "chemical_potentials_from_elements_at_0_K_eV": {"Ga": 0.0, "Al": -1.96}, "in_equilibrium_with": ["solid GaN from the Materials Project"]}}, "ground_state": {"method": "r²SCAN", "program": "our DFT code", "energy_above_hull_meV_per_atom": 2, "magnetic_order": "none"}, "notes_on_the_results": {"notes": ["Charges from +2 to −2 were calculated, in a supercell of 64 atoms whose images lie 9.7 Å apart. There, at one mean-value k-point, away from Γ, VASP relaxed 15 defect structures with PBEsol, and then, with r²SCAN, the best at each charge that the defect held. A relaxation stops, often at its first step in the second functional, once it is predicted to gain under 4 meV more in the first or 8 meV in the second, and that gain is counted. One that runs out of steps may have up to 50 meV left. The size correction (after Kumagai and Oba) uses a static permittivity of 8.1 to 9.4 by axis. Of two sites it is on the one that is lowest at a charge of 0, by 0.02 eV in PBEsol. Its other charges were started only there, and on another site its levels may differ.", "Aligned by the mean electrostatic potential, HSE06's valence-band top lies 0.64 eV below r²SCAN's, and its conduction-band bottom 0.12 eV above r²SCAN's, whose gap is 4.20 eV with the supercell's settings. Unless it is said below, a deep level stays put while those edges move, so its depth changes by that edge's shift.", "The defect is neutral at every Fermi level, with no level in the gap.", "At a charge of 0, it has 4 N at 1.96 Å, where Al had 4 N at 1.89 Å.", "These energies put the crystal 2 meV per atom above its competing phases of other formulas, which is within the functional's error, so it is taken as level with them, which narrows the chemical potentials' range or fixes them.", "With the Fermi level at the valence-band top, the formation energy is 2.14 eV at a charge of +2 and 12.23 eV at −2. By these runs those charges are never stable, and in a larger cell the defect may not keep them."]}, "run_times": {"this_property": ["Our DFT code, r²SCAN single point (16 atoms, 54 k-points): 5 s on 4 vCPUs (AMD EPYC).", "Our DFT code, HSE06 single point (16 atoms, 36 k-points): 19 s on 16 vCPUs (AMD EPYC).", "Our DFT code, r²SCAN single point with band energies (16 atoms, 108 k-points, bands at 4 k-points): 7 s on 4 vCPUs (AMD EPYC).", "Our DFT code, r²SCAN DFPT Γ-point phonons, permittivity and Born charges with their ground state (16 atoms, 54 k-points, further k-points of its own for the field's response): 25 s on 16 vCPUs (AMD EPYC).", "pydefect, finite-size charge corrections, 16 runs: 2 to 3 s each on 4 vCPUs (AMD EPYC), summing to 36 s.", "Its runs, timed or not, include those on the perfect crystal, and any on an element, but not those behind its hull of competing phases."]}}